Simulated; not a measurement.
{"formula": "YPd12B4", "space_group": "Im-3", "property": "orbital make-up of the electronic states", "method": {"name": "r²SCAN, with Löwdin's projections of the states", "program": "our DFT code", "known_error": "In our tests on 61 crystals, our DFT code and VASP agreed within 0.05 eV on a centre and 1 point on a share nine times in ten, but another choice of orbitals often changes a share by 10 to 60% of itself, and typically moves a centre by 0.1 eV, or by 0.3 for an early metal's d and 0.7 for a metal's p."}, "notes": ["Our DFT code projects the states on free atoms' orbitals, made orthogonal by Löwdin's method, and our own script averages over energy, so counts and shares are approximate.", "A shell's centre is the mean energy of the middle 80% of its filled states, over all its element's atoms, and its marks are the means around their 10% and 90% points. Its count includes its share of the bonds, so a formally empty shell has one too.", "Energies are from the Fermi level, and states are counted down to −12 eV, or −17 for Y 4d and B 2p. A shell may have gaps between its marks, so its centre is a mean and needn't be a level. Weight in a distant band can pull a mark far out, and the centre too.", "Densities of states are of both spins, and are converged to about 5%, except beside narrow peaks and in dips. Those at the Fermi level are averaged over about 0.1 eV, so beside a steep edge they take in its tail.", "The rest of the states lies in shells that aren't named, such as most elements' outer s, or in no orbital, as between the atoms. Most metals' empty p shells aren't projected on, so their neighbours' counts and shares take in part of that weight.", "The d shell of Y is wide enough to take in part of the neighbours' states, so its weight in the filled states and at the Fermi level can be too high."], "values": {"filled_shells": {"Y 4d": {"electrons_per_atom": 1.9, "centre_eV": -3.19, "lower_mark_eV": -6.0, "upper_mark_eV": -0.5}, "Pd 4d": {"electrons_per_atom": 9.2, "centre_eV": -3.03, "lower_mark_eV": -5.2, "upper_mark_eV": -1.3}, "B 2p": {"electrons_per_atom": 2.3, "centre_eV": -4.55, "lower_mark_eV": -6.1, "upper_mark_eV": -1.1}}, "states_at_the_fermi_level_per_eV_per_atom": 0.18, "mean_states_per_eV_per_atom_in_ranges_from_the_fermi_level": {"−1.5 to 0 eV": 0.74, "−0.3 to 0 eV": 0.24, "0 to 0.3 eV": 0.17, "0 to 1.5 eV": 0.26}, "shares_at_the_fermi_level_percent": {"Pd 4d": 47, "B 2p": 18, "Y 4d": 5, "the rest": 30}, "states_at_the_fermi_level_per_eV_per_atom_of_its_element": {"Y 4d": 0.14, "Pd 4d": 0.12, "B 2p": 0.14}}, "structure": {"cell": {"a": 7.848}, "sites": [["Y", "2a", 0, 0, 0], ["Pd", "24g", 0, 0.1807, 0.3217], ["B", "8c", 0.25, 0.25, 0.25]], "relaxed_in": "r²SCAN", "starting_structure": "a calculated one from the Alexandria database"}, "ground_state": {"method": "r²SCAN", "program": "our DFT code", "energy_above_hull_meV_per_atom": 40, "magnetic_order": "none"}, "notes_on_the_results": {"notes": ["Within 1.5 eV of the Fermi level the density of states, per eV and atom and averaged over about 0.1 eV, is highest (2.11) at the lower end of that range. Within 1.5 eV of the Fermi level it is lowest (0.17) at +0.10 eV."]}, "run_times": {"this_property": ["Our DFT code, r²SCAN single point with density of states (17 atoms, 7×7×7 k-mesh, 12×12×12 k-mesh for the density of states): 18 s on 16 vCPUs (AMD EPYC)."]}}